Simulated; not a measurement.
{"formula": "Sc4RuPt3", "space_group": "P4/mmm", "property": "surface energy and work function", "of": {"face": "(1 0 0)", "termination": "half a plane of Sc, with RuPt3 at 1.64 Å beneath it as cut"}, "method": {"name": "r²SCAN on a slab", "program": "dft", "known_error": "In our r²SCAN tests, work functions were 0.2 eV too low on average and up to 0.7 (37 faces of 16 crystals), and five elements' mean surface energies within 21% of measurement; compounds' are untested."}, "notes": ["The surface stress is rough: in our test on one face of a metal, it went from 0.8 to 1.9 N/m with the mesh and the thickness.", "The cut leaves half of one plane on each side, and a face that ends in a whole plane can have very different values.", "The cut breaks 28.4 Sc–Pt (2.82 to 2.86 Å), 14.2 Sc–Sc (3.06 to 3.28 Å), 9.5 Sc–Ru (2.78 Å) and 7.1 Pt–Pt (3.28 Å) bonds per nm², for the two new faces together.", "The slab is bare and stoichiometric. A learned potential (PET-OMat) chose its cut and starting positions, from which r²SCAN relaxed it. A reconstruction may have been missed, and no other thickness was tried.", "The values leave out spin–orbit coupling."], "structure": {"cell": {"a": 3.278, "c": 12.878}, "sites": [["Sc", "2g", 0, 0, 0.1186], ["Sc", "2g", 0, 0, 0.3731], ["Ru", "1c", 0.5, 0.5, 0], ["Pt", "1d", 0.5, 0.5, 0.5], ["Pt", "2h", 0.5, 0.5, 0.2486]], "relaxed_in": "r²SCAN", "starting_structure": "a calculated one from the Alexandria database", "slab": {"atoms": 32, "thickness_A": 13.1, "surface_cell": {"a": 3.28, "b": 12.88, "gamma": 90.0}}}, "values": {"surface_energy_J_per_m2": 2.1, "work_function_eV": 3.22, "tensile_surface_stress_averaged_over_directions_N_per_m": 1.5, "outer_atoms_move_out_from_slab_middle_A": {"Sc": -0.23}}, "ground_state": {"method": "r²SCAN", "program": "dft", "energy_above_hull_meV_per_atom": 16, "magnetic_order": "none"}, "notes_on_the_results": {"notes": ["Another cut of this face gives 2.18 J/m², as the mean of its two sides."]}, "run_times": {"this_property": ["The learned potential PET-OMat, first guess at the structure, which DFT may not use (8 atoms): 8 s on 4 vCPUs (AMD EPYC).", "The learned potential PET-OMat, screening and relaxations of candidate slabs, 3 runs (at most 112 atoms): from 24 s (1 face) to 3.7 min (15 faces) on 16 vCPUs, summing to 4.6 min.", "r²SCAN relaxation in a fixed cell, 4 runs (cell with vacuum): from 24 s (16 atoms, 64 k-points, 4 steps) to 96 s (40 atoms, 22 k-points, 5 steps) on 16 vCPUs (Intel Xeon), summing to 4.8 min.", "r²SCAN relaxation in a fixed cell (8 atoms, 121 k-points, cell with vacuum, 4 steps): 27 s on 4 vCPUs (Intel Xeon).", "r²SCAN single point, 5 runs: from 29 s (16 atoms, 864 k-points) to 91 s (32 atoms, 85 k-points, cell with vacuum) on 16 vCPUs (Intel Xeon), summing to 5.8 min.", "r²SCAN single point, 4 runs: from 58 s (16 atoms, 144 k-points, cell with vacuum) to 3.4 min (8 atoms, 1,700 k-points) on 4 vCPUs (Intel Xeon), summing to 9.0 min.", "Together these used 4.7 vCPU-hours.", "These runs were for 5 cuts of its faces together."]}}